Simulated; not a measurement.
{"formula": "NbPt9Ga2", "space_group": "P4/mmm", "property": "plasma frequency and Fermi velocity", "method": {"name": "r²SCAN", "program": "The DFT code and BoltzTraP2 26.3.1", "known_error": "In our tests on 28 metals, its plasma frequencies missed the measured ones by 13% in the median and were mostly too high, most of all in the magnets Fe and FeSn, at 1.7 and 2.6 times the measured."}, "notes": ["BoltzTraP2 interpolated the bands from 1800 irreducible k-points. The sums over the Fermi surface are at 300 K, without spin–orbit coupling. The plasma frequency is Drude's, unscreened. All electrons are taken to have one mean free path λ, which isn't calculated. Correlations that make electrons heavier are left out."], "structure": {"cell": {"a": 3.94, "c": 11.756}, "sites": [["Nb", "1a", 0, 0, 0], ["Pt", "1c", 0.5, 0.5, 0], ["Pt", "2e", 0, 0.5, 0.5], ["Pt", "2h", 0.5, 0.5, 0.3325], ["Pt", "4i", 0, 0.5, 0.165], ["Ga", "2g", 0, 0, 0.3419]], "relaxed_in": "r²SCAN", "starting_structure": "a calculated one from the Alexandria database"}, "values": {"plasma_frequency_eV": 2.78, "rms_fermi_velocity_1e5_m_per_s": 3.29, "resistivity_times_mean_free_path_1e-16_ohm_m2": 22.7, "lowest_plasma_frequency_eV": 2.74, "highest_plasma_frequency_eV": 2.87, "resistivity_times_mean_free_path_along_best_axis_1e-16_ohm_m2": 21.7, "resistivity_times_mean_free_path_along_worst_axis_1e-16_ohm_m2": 23.2}, "ground_state": {"method": "r²SCAN", "program": "dft", "energy_above_hull_meV_per_atom": 0, "magnetic_order": "none"}, "notes_on_the_results": {"notes": ["The plasma frequency is 2.74 eV in the ab plane and 2.87 along c, with a root mean square of 2.78. On their own k-mesh, these sums have 0.42 states per eV and atom at the Fermi level.", "The resistivity times λ is 23.2 × 10⁻¹⁶ Ω m² in the ab plane and 21.7 along c, with a harmonic mean of 22.7."]}, "run_times": {"this_property": ["r²SCAN single point with band energies (12 atoms, 256 k-points, bands at 56 k-points): 27 s on 4 vCPUs (AMD EPYC).", "r²SCAN single point with band energies, 9 runs (12 atoms, 256 k-points): from 11 s (bands at 126 k-points) to 35 s (bands at 320 k-points) on 16 vCPUs (AMD EPYC), summing to 3.7 min.", "BoltzTraP2, band interpolation and Boltzmann transport, 5 runs (12 atoms, 9 bands): from 4 s (56 irreducible k-points) to 25 s (1,800 irreducible k-points) on 4 vCPUs (AMD EPYC), summing to 44 s.", "Together these used 64 vCPU-minutes."]}}